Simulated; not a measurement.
{"step": "Al(N(CH3)2)2* + TiCl4* → Al(N(CH3)2)2Cl* + TiCl3*", "face": "γ-TiAl(110)", "about": "Part of a network of reactions for the thermal atomic layer deposition of TiAl on itself. The slab was cut from the crystal at rev-vdW-DF2's lattice (a = 2.808, c = 4.064 Å), and is 8.4 Å thick, with its lowest 57% of atoms held and Al outermost. Its indices are those of the usual four-atom cell, whose a is √2 times that one. In rev-vdW-DF2 it had the lowest surface energy, by only 1 to 3%, of 8 endings of 5 low-index faces that aren't polar, each in its smallest cell, at chemical potentials midway between those of the film's equilibria with its two neighbouring solids. In rev-vdW-DF2's tests of this slab with Cl, CO and an adatom, a finer k-mesh than the energies' moved an energy of adsorption by up to 0.02 eV (1.3%), a wider cell (where the site was the same) by 0.02 eV (1.4%), and more held layers by 0.09 eV (6.0%), where the percentages are of those energies' mean size. The film is taken to be this form of the crystal, though it may grow in another, or be amorphous. The clean slab has no moment in rev-vdW-DF2, but r²SCAN+rVV10 has a magnetic state that is 5 meV an atom lower, which isn't used.", "method": "Plane-wave PAW DFT in our DFT code. rev-vdW-DF2 made the structures and vibrations, from starts that learned potentials proposed, and r²SCAN+rVV10, optB88-vdW and RPBE are single points on those structures. optB88-vdW is close kin to rev-vdW-DF2, so their agreement shows little, and RPBE has no dispersion, so it binds large fragments too weakly. A star marks what is adsorbed. Each fragment is alone in its cell on a clean face, where a film that grows is crowded and rough. Energies are electronic, with no zero-point energy unless they say so. The slab is Al64Ti48, with its lowest 64 atoms held, in a cell of 1.83 nm² by 25 Å, with a dipole correction. Its k-mesh is 2×2 shifted for structures and 2×2 shifted for energies, which are extrapolated from a Gaussian smearing of 0.2 eV. Each energy had a search for lower electronic states. rev-vdW-DF2's also tested for a magnet, and the other methods have spin only where it found one. Wavenumbers are with the slab held still, so by the reduced mass the stretch of a bond to one of its atoms is too low, by up to about half where that atom is much the lighter. Reactants and products are each at their lowest found, and apart, from runs that aren't among those timed here. For a metal complex that any cycle doses, a whole silane, H2, O2, O3 and N2O, that is only among the forms in which it lands from the gas. Atoms count as bonded within 1.22 times the sum of their covalent radii plus 0.1 Å, and hollows of different stacking aren't told apart.", "search": "The learned potential PET-MAD began 18 scans and 40 guesses with the bonds half made, and refined the lowest, which it also tried at 24 other places. Another learned potential climbed from 32 copies of the lowest tops. DFT tried 2 of the lowest paths, and a lower one may exist. Moves between sites and conformers are taken to be faster than the step. One calculator jumped between all these structures, which is the likely cause of any warning on its trajectory's energy.", "known_errors": ["Against 15 barriers of small molecules on Ru, Rh, Ir and NiAl, derived from measurements (three are those of functionals that match molecular beams, one of them RPBE), the mean absolute error was 0.41 eV (46% of the mean size) in rev-vdW-DF2, 0.50 (55%) in r²SCAN+rVV10, 0.35 (39%) in optB88-vdW and 0.16 (18%) in RPBE. On average rev-vdW-DF2 put the 7 from the gas 0.56 eV (77%) too low, the 5 splittings on the surface 0.29 eV (31%) too low and the 3 recombinations 0.28 eV (22%) too high. In rev-vdW-DF2, 29 differences between them of over 0.2 eV (0.87 on average) were 58% off, and 86% had the right sign. So rev-vdW-DF2 missed our pass mark (0.2 eV and 25%, with differences under 50% off and 85% right in sign). RPBE met it. Trends between faces are barely tested. No measured case had a halogen, a precursor or a large ligand, or was on Mo or a silicide.", "In all 26 whole reactions that were checked against tabulated enthalpies (of metal halides, carbonyls and RuO₄), all four methods put the way from the gaseous precursor to the film too far uphill, by a mean 1.6 to 1.9 eV a molecule (47% to 57% of the mean size). Their spread doesn't show this error, and how it's shared among the steps is unknown.", "A random 162 steps were searched again on PET-MAD alone, about three times as hard and from another seed. In rev-vdW-DF2 its top was over 0.1 eV lower (about 14% of a typical barrier) in 24, and that much higher in 11. Only 10 of the lower ones were converged saddles that lead to the products, and those were at most 0.5 eV lower.", "As a test of the program alone, VASP made r²SCAN+rVV10 single points on the same structures for 1099 steps of smaller fragments without spin. Its barriers differed from our DFT code's by a mean 0.004 eV (0.6% of their mean size), and by at most 0.03."], "outcome": "The top is a saddle that was converged on DFT's forces, with a negative curvature along its mode. DFT relaxations from its two sides gave the structures before and after it. Those could stop at 0.05 eV/Å, so either may be a shelf and no true minimum.", "top_above_the_reactants_eV": {"rev-vdW-DF2": 0.44, "r²SCAN+rVV10": 0.52, "optB88-vdW": 0.41, "RPBE": 0.56, "range": "0.15 eV, 31% of their mean size (0.11 eV without RPBE)"}, "reaction_energy_eV": {"rev-vdW-DF2": 0.15, "r²SCAN+rVV10": 0.16, "optB88-vdW": 0.11, "RPBE": 0.12, "range": "0.05 eV, 37% of their mean size (0.05 eV without RPBE)", "signs": "agree"}, "rates": {"about": "By transition-state theory, at kT/h over the highest in free energy of the top and the two sides, with no tunnelling, diffusion or count of equivalent paths. Where two fragments meet, a constant is per site, and is to be multiplied by both coverages. The adsorbate's atoms vibrate harmonically on a rigid slab, with imaginary modes and those under 50 cm⁻¹ raised to that, which understates the entropy of what is loosely bound.", "°C": [200, 300, 400], "forward": {"rev-vdW-DF2_zero_point_change_to_the_top_eV": -0.01, "rev-vdW-DF2_prefactor_over_the_top_at_300_°C_per_s": "9.4e+12", "log10_rate_constant_per_s": {"rev-vdW-DF2": [8.3, 9.2, 9.8], "r²SCAN+rVV10": [7.5, 8.5, 9.2], "optB88-vdW": [8.6, 9.4, 10.0], "RPBE": [7.1, 8.1, 8.9], "range": [1.5, 1.3, 1.1], "range_without_RPBE": [1.1, 0.9, 0.8]}}, "backward": {"rev-vdW-DF2_zero_point_change_to_the_top_eV": -0.03, "rev-vdW-DF2_prefactor_over_the_top_at_300_°C_per_s": "4.8e+12", "log10_rate_constant_per_s": {"rev-vdW-DF2": [9.8, 10.4, 10.8], "r²SCAN+rVV10": [9.1, 9.8, 10.3], "optB88-vdW": [9.8, 10.3, 10.7], "RPBE": [8.3, 9.1, 9.7], "range": [1.5, 1.3, 1.1], "range_without_RPBE": [0.7, 0.6, 0.5]}}}, "in_rev-vdW-DF2": {"apart": {"Al(N(CH3)2)2*": "Al to 4 Al and 1 Ti; N to 1 Al (×2)", "TiCl4*": "Ti to 4 Al and 1 Ti; Cl to 1 Al (×4)", "Al(N(CH3)2)2Cl*": "Al to 4 Al and 1 Ti; N to 1 Al (×2)", "TiCl3*": "Ti to 4 Al and 1 Ti; Cl to 1 Al (×3)"}, "along_the_path": {"before": {"eV_against_the_top_on_the_structures_mesh": -0.67, "parting_Ti20–Cl24_Å": 2.45, "forming_Al1–Cl24_Å": 4.84, "bonded": "Al to 4 Al and 1 Ti; N to 1 Al (×2); Ti to 4 Al and 1 Ti; Cl to 1 Al (×4)"}, "top": {"eV_against_the_top_on_the_structures_mesh": 0.0, "parting_Ti20–Cl24_Å": 3.84, "forming_Al1–Cl24_Å": 3.15, "bonded": "Al to 4 Al and 1 Ti; N to 1 Al (×2); Ti to 4 Al and 1 Ti; Cl to 1 Al (×3); Cl to 2 Al"}, "after": {"eV_against_the_top_on_the_structures_mesh": -0.26, "parting_Ti20–Cl24_Å": 4.56, "forming_Al1–Cl24_Å": 2.34, "bonded": "Al to 3 Al and 1 Ti; N to 1 Al (×2); Ti to 4 Al and 1 Ti; Cl to 1 Al (×4)"}}, "at_the_top": {"bonds_to_the_slab_Å": {"Al1–Ti(s)": [2.61], "Al1–Al(s)": [2.73, 2.75, 2.76, 2.98], "N6–Al(s)": [2.11], "N15–Al(s)": [2.09], "Ti20–Ti(s)": [2.67], "Ti20–Al(s)": [2.84, 2.88, 2.93, 3.02], "Cl21–Al(s)": [2.48], "Cl22–Al(s)": [2.42], "Cl23–Al(s)": [2.43], "Cl24–Al(s)": [2.42, 2.71]}, "own_bonds_Å": {"Al1–N6": 1.95, "C2–N6": 1.48, "N6–C7": 1.48, "Al1–N15": 1.97, "C11–N15": 1.48, "N15–C16": 1.48, "Ti20–Cl21": 2.35, "Ti20–Cl22": 2.4, "Ti20–Cl23": 2.41}, "bader_charge_e": -2.6, "bader_charges_e": {"Al1": 1.1, "C2": 0.29, "N6": -1.5, "C7": 0.29, "C11": 0.29, "N15": -1.5, "C16": 0.28, "Ti20": 1.15, "Cl21": -0.73, "Cl22": -0.76, "Cl23": -0.76, "Cl24": -0.83}, "work_function_eV": {"clean": 4.27, "with_it": 4.04}, "d_band_centre_of_the_bonded_atoms_when_clean_eV": 1.13, "moment_of_the_cell_μB": 0.26, "largest_move_of_a_slab_atom_Å": 0.22, "wavenumbers_cm-1": "79i 52 64 70 84 87 97 104 119 125 129 138 143 148 161 164 177 184 192 196 198 232 245 251 263 273 283 287 292 337 353 359 401 425 496 532 879 883 1013 1015 1073 1074 1085 1091 1132 1134 1200 1201 1383 1385 1409 1412 1414 1419 1433 1434 1438 1438 1450 1454 2890 2892 2901 2906 2943 2954 2959 2959 2960 3010 3022 3029", "structure_Å": "Al1 0.00 0.00 1.28; C2 1.33 1.97 2.94; H3 0.61 2.63 2.43; H4 2.26 2.54 3.08; H5 0.92 1.73 3.94; N6 1.58 0.74 2.16; C7 2.51 -0.11 2.94; H8 2.07 -0.41 3.90; H9 2.76 -1.02 2.38; H10 3.44 0.45 3.14; C11 -2.03 -1.45 3.03; H12 -3.11 -1.47 3.26; H13 -1.47 -1.37 3.98; H14 -1.76 -2.39 2.55; N15 -1.75 -0.30 2.14; C16 -2.27 0.93 2.79; H17 -2.10 1.80 2.15; H18 -3.36 0.84 2.95; H19 -1.80 1.10 3.77; Ti20 2.04 -6.51 1.47; Cl21 -0.12 -6.51 2.41; Cl22 4.01 -5.57 2.48; Cl23 2.48 -8.67 2.44; Cl24 0.84 -2.92 2.12; Ti(s) -0.12 0.13 -1.32; Al(s) -2.46 -0.66 0.21; Al(s) -0.06 2.63 -0.11; Al(s) -0.18 -2.42 -0.01; Al(s) 2.26 1.09 0.20; Ti(s) 2.04 -6.45 -1.20; Al(s) 1.96 -8.98 0.09; Al(s) -0.35 -7.29 0.07; Al(s) 2.16 -3.90 -0.04; Al(s) 4.42 -5.49 0.10"}}, "notes": ["Whatever has over nine atoms other than H is in a wider cell than the rest. Each energy is taken against its own cell's clean slab."], "doubts": ["Some of these results are doubtful; see the notes after them."], "notes_on_the_results": {"doubts": ["TiCl3* has a moment, but r²SCAN+rVV10 would make the whole slab a magnet. So that method ran without spin, and its energy includes rev-vdW-DF2's change with spin, of -0.01 eV.", "TiCl3* has a moment in RPBE that differs from rev-vdW-DF2's by over 2 μB, so that energy may include the slab's own magnetism.", "The top has a moment, but r²SCAN+rVV10 would make the whole slab a magnet. So that method ran without spin, and its energy includes rev-vdW-DF2's change with spin, of -0.00 eV.", "The top has a moment in RPBE that differs from rev-vdW-DF2's by over 2 μB, so that energy may include the slab's own magnetism.", "The top had the program's warning on its electronic state: unconfirmed state.", "The minimum just before the top, with the reactants side by side, lies 0.23 eV below them apart, so the barrier from there is that much higher."]}, "run_times": ["a search for a fragment's poses with the learned potential PET-MAD (131 atoms): 599 s on 16 vCPUs (AMD EPYC).", "a search for a step's saddles with the learned potential PET-MAD (136 atoms): 1,302 s on 16 vCPUs (AMD EPYC).", "rev-vdW-DF2 search for a saddle and its ends in our DFT code, with the learned potential PET-MAD choosing the steps (136 atoms): 2,109 s on 16 vCPUs (Intel Xeon).", "rev-vdW-DF2 relaxation of a slab in our DFT code (112 atoms): 58 s on 16 vCPUs (AMD EPYC).", "rev-vdW-DF2 single point on a slab in our DFT code, with a search for lower electronic states, 4 runs (112 to 136 atoms): 33 to 1,088 s each on 16 vCPUs (AMD EPYC, Intel Xeon).", "r²SCAN+rVV10 single point on a slab in our DFT code, with a search for lower electronic states, 2 runs (112 to 136 atoms): 116 to 122 s each on 16 vCPUs (AMD EPYC).", "optB88-vdW single point on a slab in our DFT code, with a search for lower electronic states, 2 runs (112 to 136 atoms): 92 to 615 s each on 16 vCPUs (AMD EPYC, Intel Xeon).", "RPBE single point on a slab in our DFT code, with a search for lower electronic states, 2 runs (112 to 136 atoms): 26 to 873 s each on 16 vCPUs (AMD EPYC).", "searches for saddles and their ends with a learned potential, and not DFT (136 atoms): 31 s on one shared H100.", "rev-vdW-DF2 force constants of an adsorbate by finite differences in our DFT code, 4 runs (136 atoms): 1,379 to 4,238 s each on 16 vCPUs (AMD EPYC, Intel Xeon)."]}